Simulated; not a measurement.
{"formula": "CaYb(CN2)Cl2", "space_group": "Cm", "property": "refractive index and optical absorption", "method": {"name": "r²SCAN by independent particles, moved to HSE06's gap, without excitons, local fields, phonons or spin–orbit coupling", "program": "dft", "known_error": "We have no test on compounds of ytterbium, and in our tests on 54 other crystals with direct gaps over 1.2 eV, it missed the refractive index measured below the gap by 3% on average."}, "notes": ["The onsets share the error of HSE06's gap. In our tests on two compounds of divalent ytterbium, HSE06's gap without spin–orbit coupling was 0.3 and 0.85 eV narrower than the measured one.", "HSE06 puts ytterbium's filled 4f levels too high, so a gap that starts from them is too narrow, and far too narrow with the coupling.", "Coordinates of k are in the reciprocal axes of the conventional cell.", "The remaining notes are on the crystal's structure and ground state.", "r²SCAN binds trivalent Yb too weakly, by about 0.6 eV for each Yb atom beyond its usual error, and divalent YbCl₂ by 0.4, in our tests against measurement.", "r²SCAN puts ytterbium's filled 4f states too high, so the real gap may be much wider than r²SCAN's.", "With spin–orbit coupling a gap in r²SCAN is usually too narrow, so it needn't be nearer the real one than the gap without."], "caution": "Some of these results are doubtful; see the notes after them.", "values": {"refractive_index_at_long_wavelengths": 1.88, "electronic_permittivity": 3.53, "refractive_index_at_589_nm": 1.95, "refractive_index_at_589_nm_by_polarisation": {"at 26° from c": 1.85, "along b": 1.87, "at 18° from a": 2.11}, "birefringence_at_long_wavelengths": 0.241, "birefringence_at_589_nm": 0.261, "abbe_number": 15, "onset_of_direct_absorption_at_1_per_μm_eV": 3.26, "onset_above_band_gap_eV": 0.05, "onset_of_direct_absorption_at_10_per_μm_eV": 3.36, "direct_absorption_at_589_nm_per_μm": 0, "efficiency_of_an_ideal_solar_cell_0.5_μm_thick_by_direct_absorption_percent": 2.5}, "structure": {"cell": {"a": 9.358, "b": 3.964, "c": 6.92, "beta": 98.38}, "sites": [["Ca", "2a", 0, 0, 0], ["Yb", "2a", 0.3717, 0, 0.5439], ["C", "2a", 0.6858, 0, 0.7711], ["N", "2a", 0.5673, 0, 0.8272], ["N", "2a", 0.8045, 0, 0.7147], ["Cl", "2a", 0.0603, 0, 0.4209], ["Cl", "2a", 0.3138, 0, 0.1268]], "relaxed_in": "r²SCAN", "starting_structure": "a calculated one from the Open Quantum Materials Database"}, "ground_state": {"method": "r²SCAN", "program": "dft", "energy_above_hull_meV_per_atom": 0, "magnetic_order": "none"}, "notes_on_the_results": {"notes": ["The shift to HSE06's gap, of 2.09 eV, is probably set by d or f levels. It would then be false for the other transitions, and this spectrum far from the real one.", "Every transition is moved up by 2.09 eV, which makes the least direct gap 3.26 eV, as in HSE06. The band gap in HSE06 is 3.20 eV, and without phonons nothing is absorbed between the two.", "The transition across r²SCAN's least direct gap, at a point near k = (0.67, 0.38, 0.37), is weak: its Kane energy 2|p|²/m is 0.07 eV, as a mean over polarisations. That is summed over the 5 transitions within about 0.03 eV of the lowest. No transition at that point up to 3.0 eV higher has a mean Kane energy of 1 eV.", "Up to 10 eV, the mean ε₂, smoothed by 0.1 eV, has 5 peaks, of which the lowest in energy and the most prominent are 2.6 at 3.5 eV, 1.5 at 4.1 eV, 0.59 at 6.2 eV and 3.6 at 8.1 eV.", "The shift exceeds the gap that it corrects, so the strength of the absorption near the edge is uncertain. Local fields, which are strong in a molecule or a molecular ion, would lower the index most along its bonds, and can halve the birefringence. r²SCAN misplaces the f levels of Yb, so the transitions from or to them are unreliable.", "Spin–orbit coupling, which is left out, narrows the least direct gap by 0.63 eV, and may move the onsets by as much. The Abbe number would be lower, with the edge so near to blue light. A solar cell's efficiency could be far from this one."]}, "run_times": {"this_property": ["HSE06 single point with band energies (7 atoms, 162 k-points, bands at 7 k-points): 1.9 min on 16 vCPUs (Intel Xeon).", "r²SCAN single point with independent-particle optics (7 atoms, 144 k-points, 36-point k-mesh for the optics, 67 bands, k·p interpolation between the k-points): 65 s on 4 vCPUs (Intel Xeon).", "r²SCAN single point with independent-particle optics (7 atoms, 144 k-points, 1 k-point for the optics, 21 empty bands): 31 s on 4 vCPUs (Intel Xeon).", "Together these used 37 vCPU-minutes."]}}